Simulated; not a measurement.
{"formula": "Fr4TiSe4", "space_group": "I-42m", "property": "refractive index and optical absorption", "method": {"name": "r²SCAN+rVV10 by independent particles, moved to HSE06's gap, without excitons, local fields, phonons or spin–orbit coupling", "program": "dft", "known_error": "In our tests on 54 crystals with direct gaps over 1.2 eV, it missed the refractive index measured below the gap by 3% on average, while Abbe numbers were about a quarter too high, and absorption near the edge was often only half the measured."}, "notes": ["The onsets share the error of HSE06's gap. In our tests on 150 semiconductors to which it gave 1 to 4 eV, HSE06 missed the measured gap by 0.3 eV on average, and was up to about 1 eV too narrow in ionic ones.", "Coordinates of k are in the reciprocal axes of the conventional cell.", "The remaining notes are on the crystal's structure and ground state.", "Nearly all the compounds of Fr from which the hull is built are copies of like elements' compounds, so a missing competing phase is likelier than usual.", "The gap in r²SCAN+rVV10 is typically 20 to 30% too narrow, by our tests.", "With spin–orbit coupling a gap in r²SCAN+rVV10 is usually too narrow, so it needn't be nearer the real one than the gap without."], "caution": "Some of these results are doubtful; see the notes after them.", "values": {"refractive_index_at_long_wavelengths": 2.07, "electronic_permittivity": 4.26, "refractive_index_at_589_nm": 2.2, "refractive_index_at_589_nm_by_polarisation": {"across c": 2.2, "along c": 2.21}, "birefringence_at_long_wavelengths": 0.014, "birefringence_at_589_nm": 0.016, "abbe_number": 8.7, "onset_of_direct_absorption_at_1_per_μm_eV": 3.09, "onset_above_band_gap_eV": 0.01, "onset_of_direct_absorption_at_10_per_μm_eV": 3.32, "direct_absorption_at_589_nm_per_μm": 0, "efficiency_of_an_ideal_solar_cell_0.5_μm_thick_by_direct_absorption_percent": 3.5}, "structure": {"cell": {"a": 7.26, "c": 14.431}, "sites": [["Fr", "8i", 0.1948, 0.1948, 0.3547], ["Ti", "2a", 0, 0, 0], ["Se", "8i", 0.1899, 0.1899, 0.0974]], "relaxed_in": "r²SCAN+rVV10", "starting_structure": "a guess, made by putting other elements into another crystal's structure, with its cell estimated from like compounds, by learned potentials and a fit to DFT's volumes"}, "ground_state": {"method": "r²SCAN+rVV10", "program": "dft", "energy_above_hull_meV_per_atom": 0, "magnetic_order": "none"}, "notes_on_the_results": {"notes": ["Every transition is moved up by 0.68 eV, which makes the least direct gap 3.08 eV, as in HSE06. That is also its band gap.", "The transition across r²SCAN+rVV10's least direct gap, at the zone-boundary point k = (0, 0, 1), is weak: its Kane energy 2|p|²/m is 0.81 eV, as a mean over polarisations (1.2 across c and 0.00 along c). That is summed over the 2 transitions within about 0.03 eV of the lowest. The first transition at that point whose mean Kane energy is 1 eV or more lies 1.79 eV higher.", "Some polarisation reaches 1 per μm at 3.08 eV, and at 3.29 eV all of them do, a spread of 0.21 eV. By axis, it is first reached at 3.08 eV across c and 3.29 eV along c.", "Up to 10 eV, the mean ε₂, smoothed by 0.1 eV, has 6 peaks, of which the lowest in energy and the most prominent are 5.5 at 3.5 eV, 4.3 at 5.0 eV, 5.4 at 5.9 eV and 3.0 at 8.3 eV.", "Sunlight (AM1.5G) offers 1.4 mA/cm² above the band gap of 3.08 eV, of which a film 500 nm thick on a mirror, with no reflection at its front, absorbs 1.4. With only the radiative loss of a perfect absorber with that gap, a film's efficiency would be 3.5%.", "Spin–orbit coupling, which is left out, narrows the least direct gap by 0.13 eV, and may move the onsets by as much."]}, "run_times": {"this_property": ["HSE06 single point with band energies (9 atoms, 32 k-points, bands at 2 k-points): 34 s on 32 vCPUs (Intel Xeon).", "r²SCAN+rVV10 single point with independent-particle optics, 2 runs (9 atoms, 75 k-points): 99 s (1 k-point for the optics, 26 empty bands) and 7.8 min (69 empty bands, k·p interpolation between the k-points) on 4 vCPUs (Intel Xeon).", "Together these used 56 vCPU-minutes."]}}